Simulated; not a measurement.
{"case": "C in place of Si at the interface of WSi₂(110) on Si(111)", "method": "The results below are calculated by density functional theory, and not measured. Each follows the name of its functional. The learned potential PET-MAD relaxed 242 starting structures. From its lowest and undistorted sites, r²SCAN in our DFT code (PAW, 500 eV, Gaussian smearing of 0.1 eV) relaxed 18 to 0.02 eV/Å on a shifted 3×3 k-mesh, and gave the listed sites' values on 6×6. The slab has a dipole correction. Its two ends are held, at the distance that PET-MAD's relaxation or else the clean cell gave, unless r²SCAN's stress across it was over 0.3 GPa and so reset that. HSE06, also in our DFT code, ran on the whole cell at r²SCAN's structures. Its value is its difference from r²SCAN on 4×4, added to r²SCAN's. Taking that on 3×3 instead moves the energies and shifts that are given by up to 0.03 eV. For 5 of HSE06's sites our DFT code warned that a state with a gap or unpaired electrons might lie lower, which wasn't pursued. Band edges are the bulk crystal's in the same functional, placed in the cell by the potential at its atoms. For the lower density, only each region's lowest site, and any undistorted rival of a distorted one, were relaxed again by r²SCAN in a wider cell, with spin where they had it and values on 3×3. The meshes leave a change of under about 0.03 eV between the densities unresolved. A site has spin only where a moment is given. Nothing has spin–orbit coupling.", "check_against_measurements": "This method failed its check against measurements: r²SCAN missed 14 segregation and partition energies at silicides and germanides by 0.46 eV (root mean square), against 0.28 eV for guessing zero, though nearly all of those rest on one study each and about half weren't at equilibrium. Its shifts at the lowest site missed 22 measured changes in the effective barrier, mostly at unknown densities of dopant, by 0.26 eV, against 0.29 eV for guessing no change, and had the right sign for only 11 of the 15 that were 0.1 eV or more. No measurement tested the segregation energy from the semiconductor's interior, which site is lowest, the barriers themselves, or any value in HSE06 or at the lower density.", "numerical_checks": "In 24 cases at contacts, r²SCAN single points in VASP came within 0.08 eV of our DFT code's for one segregation energy each and any shift, and a finer k-mesh moved those by up to 0.04 eV. A longer search found no lower site for that energy but for a form of Se in Si that only a dense sheet can take. A slab thinner by a fifth moved four dopants' energies at one contact by up to 0.07 eV from the semiconductor's interior and 0.13 eV from the metal's.", "limits": "This is one ordered interface at 0 K, with one dopant atom in each cell. It has no steps, dislocations, vacancies, clusters or second phases, which can dominate a real sample, and nothing tests whether so much of the dopant would dissolve.", "interface": "Calculated figures here are r²SCAN's, unless another method is named. WSi₂ (C11b, space group I4/mmm, with a = 3.21 and c = 7.80 Å before straining) is laid with its (110) face on Si(111), and its [0 0 1] direction along the semiconductor's [1 −1 0]. The semiconductor has r²SCAN's own lattice, and the contact is strained to fit it, by −1.3% along that direction and −2.1% across it. That leaves it under a mean compression of 7.7 GPa, which a relaxed film lacks. That stress raises a dopant's energy inside the contact by about 0.24 eV for each 5 Å³ that it adds, and does the opposite for one that shrinks the crystal. This orientation was picked because it fits a small cell, and needn't be the one in which a real film grows. The Si ends in a plane of 4 Si, with 1 bond between those atoms. The next plane has 1 Si, and the one over it 6 Si and 3 W. At the interface, 1 Si lies off the contact's own sites, and is counted with it. The bonds from the semiconductor to the contact, up to 1.2 times the sum of the covalent radii, are 4 Si–W of 2.58 to 2.68 Å and 3 Si–Si of 2.31 to 2.55 Å. The slab has 29 Å of the semiconductor under 16 Å of the contact. The contact's far face is held on the strained crystal's sites, and is bare. Hydrogen closes every bond of the semiconductor's far face. The learned potential PET-MAD searched over where each crystal ends and how the two lie, with single atoms of W and Si added or removed, and r²SCAN relaxed 7 of its lowest structures. The lowest of those was taken. Short anneals with that potential then found no lower arrangement of the same atoms. The search may have missed a lower structure, and kept only abrupt ones, so any mixing or further reaction of the two crystals is left out. The structure wasn't compared with a measured one.", "definitions": "The segregation energy is that of the cell with C on the lowest site found at the interface, less that with it on the lowest found in one side's interior, both in place of Si. It is negative where the dopant prefers the interface, which reaches from about 3.9 Å under the boundary to 3.3 Å over it. The boundary is the height at which Si, below, meets WSi₂. The energies in sites count from that lowest site at the interface. Every cell is neutral and has one dopant, so in an interior too the dopants form a sheet. Its carriers can pass to the other side, 1 to 2 nm away, so that reference isn't a bulk crystal's at a set Fermi level. The shift is the doped cell's barrier for electrons less the clean cell's, from the electrostatic potential at the deep atoms of each side, so that it includes any band bending in the first 1 to 2 nm. The barrier for holes changes by as much the other way. A barrier lies between the Fermi level and a band edge of bulk Si, and is negative where the Fermi level is in that band. C was also tried in place of W or as an interstitial, with DFT only where the potential put that near the lowest. Sites that replace different atoms are compared at the chemical potentials that the crystals Si and WSi₂ set.", "warnings": ["Some of these results are doubtful; see the notes after them."], "dopant_density_in_1e14_per_cm2": 1.95, "segregation_energy_eV": {"from the interior of Si": {"r2SCAN": -1.23, "HSE06": -1.07}, "from the interior of WSi₂": {"r2SCAN": -3.08, "HSE06": -3.09}}, "electron_barrier_shift_eV": {"r2SCAN": 0.31, "HSE06": 0.44}, "lowest_site_at_the_interface": {"relaxed_in": "r2SCAN", "place": "the second atomic layer of Si", "sort": "in place of Si", "height_over_the_boundary_A": -1.6, "neighbours": "3 Si at 1.80 to 1.84 Å", "replaces_atom": 83, "moved_off_that_site_A": 0.8, "largest_move_of_another_atom_A": 1.1}, "partition_energy_eV": {"inside WSi₂ less inside Si": {"r2SCAN": 1.85, "HSE06": 2.02}}, "barriers_eV": {"r2SCAN": {"clean": {"for electrons": 0.31, "for holes": 0.47}, "doped": {"for electrons": 0.62, "for holes": 0.16}}, "HSE06": {"clean": {"for electrons": 0.44, "for holes": 0.72}, "doped": {"for electrons": 0.88, "for holes": 0.28}}}, "at_a_lower_density_in_r2SCAN": {"dopant_density_in_1e14_per_cm2": 0.49, "segregation_energy_eV": {"from the interior of Si": -0.86, "from the interior of WSi₂": -3.02}, "electron_barrier_shift_eV": 0.16, "neighbours_at_the_interface": "4 Si at 1.87 to 2.12 Å"}, "sites": [{"relaxed_in": "r2SCAN", "place": "the interior of Si", "sort": "in place of Si", "height_over_the_boundary_A": -16.2, "neighbours": "4 Si at 1.98 to 2.08 Å", "replaces_atom": 35, "counts_as_the_interface": false, "energy_eV": {"r2SCAN": 1.23, "HSE06": 1.07}}, {"relaxed_in": "r2SCAN", "place": "the sixth atomic layer of Si", "sort": "in place of Si", "height_over_the_boundary_A": -7.6, "neighbours": "4 Si at 1.98 to 2.08 Å", "replaces_atom": 67, "counts_as_the_interface": false, "energy_eV": {"r2SCAN": 1.16}}, {"relaxed_in": "r2SCAN", "place": "the third atomic layer of Si", "sort": "in place of Si", "height_over_the_boundary_A": -3.7, "neighbours": "4 Si at 1.94 to 2.09 Å", "replaces_atom": 82, "counts_as_the_interface": true, "energy_eV": {"r2SCAN": 1.05, "HSE06": 0.9}, "electron_barrier_shift_eV": {"r2SCAN": -0.08, "HSE06": -0.17}}, {"relaxed_in": "r2SCAN", "place": "the second atomic layer of Si", "sort": "in place of Si", "height_over_the_boundary_A": -1.6, "neighbours": "3 Si at 1.80 to 1.84 Å", "replaces_atom": 83, "moved_off_that_site_A": 0.8, "largest_move_of_another_atom_A": 1.1, "counts_as_the_interface": true, "energy_eV": {"r2SCAN": 0.0, "HSE06": 0.0}, "electron_barrier_shift_eV": {"r2SCAN": 0.31, "HSE06": 0.44}}, {"relaxed_in": "r2SCAN", "place": "the second atomic layer of Si", "sort": "in place of Si", "height_over_the_boundary_A": -1.5, "neighbours": "4 Si at 1.86 to 2.01 Å", "replaces_atom": 79, "largest_move_of_another_atom_A": 1.1, "counts_as_the_interface": true, "energy_eV": {"r2SCAN": 0.03, "HSE06": 0.01}, "electron_barrier_shift_eV": {"r2SCAN": 0.32, "HSE06": 0.48}}, {"relaxed_in": "r2SCAN", "place": "the second atomic layer of Si", "sort": "in place of Si", "height_over_the_boundary_A": -1.4, "neighbours": "4 Si at 1.85 to 2.06 Å", "replaces_atom": 83, "largest_move_of_another_atom_A": 0.9, "counts_as_the_interface": true, "energy_eV": {"r2SCAN": 0.13}, "electron_barrier_shift_eV": {"r2SCAN": 0.3}}, {"relaxed_in": "r2SCAN", "place": "the first atomic layer of Si", "sort": "in place of Si", "height_over_the_boundary_A": 0.3, "neighbours": "3 Si at 1.86 to 2.01 Å and 1 W at 2.22 Å", "replaces_atom": 112, "moved_off_that_site_A": 0.6, "largest_move_of_another_atom_A": 0.9, "counts_as_the_interface": true, "energy_eV": {"r2SCAN": 0.59}, "electron_barrier_shift_eV": {"r2SCAN": 0.23}}, {"relaxed_in": "r2SCAN", "place": "the first atomic layer of WSi₂", "sort": "in place of Si", "height_over_the_boundary_A": 0.7, "neighbours": "4 Si at 1.91 to 2.09 Å and 2 W at 2.48 to 2.79 Å", "replaces_atom": 76, "moved_off_that_site_A": 0.7, "counts_as_the_interface": true, "energy_eV": {"r2SCAN": 0.16}, "electron_barrier_shift_eV": {"r2SCAN": 0.09}}, {"relaxed_in": "r2SCAN", "place": "the interior of WSi₂", "sort": "in place of Si", "height_over_the_boundary_A": 8.9, "neighbours": "1 Si at 2.20 Å and 4 W at 2.34 to 2.39 Å", "replaces_atom": 138, "counts_as_the_interface": false, "energy_eV": {"r2SCAN": 3.08, "HSE06": 3.09}}], "change_in_an_electrons_potential_energy": {"about": "In r²SCAN, with the dopant on that lowest site: the median over the other atoms in slices of 4 Å, against the deep atoms of Si.", "height_over_the_boundary_A": [-29, -26, -22, -17, -13, -10, -6, -2, 2, 6, 10, 15], "eV": [-0.01, 0.0, 0.0, 0.0, 0.01, 0.02, 0.06, 0.06, -0.07, -0.17, -0.27, -0.36]}, "structures": {"about": "Cartesian positions in Å, both relaxed in r²SCAN. The doped one has the lowest site at the interface, and began from PET-MAD's relaxed structure. Atoms count from 1.", "cell": [[7.6993, 0.0, 0.0], [-3.8496, 6.6678, 0.0], [0.0, 0.0, 59.8041]], "boundary_z": 37.51, "held_atoms": [1, 2, 8, 9, 15, 16, 22, 23, 29, 30, 31, 32, 119, 120, 121, 122, 123, 124, 131, 132, 133, 134, 135, 136, 143, 144, 145, 146, 147, 148], "clean": ["Si -1.917 3.328 7.995", "Si 0.008 4.440 8.755", "Si 0.008 4.440 11.109", "Si 1.932 5.551 11.896", "Si 1.933 5.552 14.252", "Si -3.842 6.663 15.039", "Si -3.842 6.663 17.396", "Si -3.842 6.662 7.995", "Si 1.932 1.106 8.755", "Si 1.933 1.106 11.110", "Si 3.857 2.218 11.896", "Si 3.858 2.218 14.252", "Si -1.917 3.329 15.039", "Si -1.917 3.329 17.396", "Si 1.932 3.329 7.995", "Si 3.857 4.440 8.755", "Si 3.858 4.440 11.109", "Si -1.917 5.551 11.896", "Si -1.917 5.551 14.253", "Si 0.007 6.663 15.038", "Si 0.007 6.663 17.396", "Si 0.008 6.662 7.995", "Si 5.782 1.106 8.755", "Si 5.782 1.106 11.109", "Si 0.008 2.217 11.896", "Si 0.008 2.218 14.253", "Si 1.932 3.329 15.038", "Si 1.933 3.330 17.395", "H -1.917 3.329 6.500", "H -3.842 6.662 6.500", "H 1.932 3.328 6.500", "H 0.008 6.662 6.501", "Si 1.932 1.108 18.181", "Si 1.932 1.109 20.538", "Si 3.856 2.219 21.325", "Si 3.856 2.220 23.683", "Si -1.920 3.335 24.466", "Si -1.922 3.340 26.822", "Si 0.005 4.444 27.613", "Si 0.004 4.445 29.971", "Si 1.911 5.591 30.746", "Si 0.008 4.441 18.181", "Si 0.008 4.441 20.538", "Si 1.933 5.551 21.326", "Si 1.934 5.550 23.684", "Si -3.841 6.664 24.466", "Si -3.839 6.664 26.823", "Si 1.939 1.096 27.619", "Si 1.947 1.082 29.980", "Si 3.867 2.220 30.745", "Si 5.781 1.107 18.183", "Si 5.781 1.106 20.540", "Si 0.006 2.219 21.325", "Si 0.005 2.219 23.682", "Si 1.929 3.327 24.472", "Si 1.927 3.322 26.831", "Si 3.845 4.443 27.612", "Si 3.831 4.445 29.969", "Si -1.938 5.519 30.772", "Si 3.857 4.441 18.181", "Si 3.858 4.441 20.538", "Si -1.917 5.554 21.322", "Si -1.915 5.556 23.678", "Si 0.010 6.665 24.467", "Si 0.015 6.665 26.824", "Si 5.789 1.119 27.599", "Si 5.799 1.132 29.952", "Si 0.038 2.221 30.750", "Si 1.887 5.627 33.102", "Si 3.840 6.669 33.913", "Si 0.003 0.014 36.265", "Si 1.736 1.448 37.127", "Si 3.879 2.216 33.101", "Si -1.852 3.227 33.946", "Si 5.869 3.005 36.316", "Si -1.022 5.406 37.786", "Si -1.982 5.466 33.137", "Si -0.116 6.657 33.881", "Si 3.622 0.244 36.222", "Si 5.636 0.777 37.225", "Si 0.079 2.212 33.105", "Si 1.988 3.411 33.840", "Si 2.189 3.600 36.156", "Si 4.218 4.480 37.154", "W 4.984 4.603 39.635", "Si 6.257 2.342 39.584", "Si 7.537 0.152 39.631", "W -0.789 5.693 41.884", "Si 0.506 3.461 41.922", "Si 1.779 1.257 41.906", "W 4.990 0.140 44.168", "Si 2.429 4.581 44.174", "Si 3.705 2.371 44.167", "W 4.986 0.156 39.662", "Si 2.445 4.592 39.517", "Si 3.716 2.389 39.593", "W 6.929 1.263 41.903", "Si 4.345 5.689 41.867", "Si 5.622 3.474 41.872", "W 1.144 2.364 44.180", "Si 2.430 0.133 44.178", "Si -0.146 4.594 44.178", "W 1.142 2.345 39.577", "Si 2.429 0.196 39.635", "Si -0.050 4.551 39.697", "W 3.051 3.469 41.887", "Si 4.354 1.252 41.869", "Si 1.788 5.704 41.866", "W 4.992 4.586 44.171", "Si 6.277 2.358 44.178", "Si 7.554 0.147 44.171", "Si 0.308 3.476 37.419", "W 6.917 1.253 46.458", "Si 4.354 5.692 46.459", "Si 5.630 3.482 46.459", "W 1.144 2.364 48.740", "Si 2.431 0.135 48.746", "Si -0.143 4.594 48.747", "W 3.069 3.476 51.020", "Si 4.356 1.247 51.020", "Si 1.782 5.705 51.020", "W 4.994 4.587 53.304", "Si 6.281 2.358 53.304", "Si 7.556 0.148 53.304", "W 3.068 3.476 46.458", "Si 4.355 1.247 46.457", "Si 1.781 5.705 46.459", "W 4.994 4.587 48.739", "Si 6.280 2.358 48.745", "Si 7.556 0.148 48.746", "W -0.780 5.698 51.020", "Si 0.507 3.469 51.020", "Si 1.782 1.260 51.020", "W 4.994 0.142 53.304", "Si 2.431 4.580 53.304", "Si 3.707 2.371 53.304", "W -0.782 5.699 46.459", "Si 0.505 3.470 46.463", "Si 1.782 1.258 46.463", "W 4.994 0.142 48.739", "Si 2.431 4.580 48.745", "Si 3.706 2.371 48.745", "W 6.919 1.253 51.020", "Si 4.356 5.692 51.020", "Si 5.632 3.482 51.020", "W 1.144 2.364 53.304", "Si 2.431 0.135 53.304", "Si -0.143 4.593 53.304"], "doped": ["Si -1.917 3.328 8.081", "Si 0.008 4.440 8.841", "Si -0.052 4.421 11.197", "Si 1.865 5.531 11.987", "Si 1.817 5.517 14.345", "Si -3.965 6.626 15.133", "Si -4.014 6.612 17.492", "Si -3.842 6.662 8.082", "Si 1.932 1.106 8.842", "Si 1.872 1.087 11.198", "Si 3.790 2.197 11.987", "Si 3.741 2.183 14.345", "Si -2.040 3.292 15.133", "Si -2.090 3.278 17.491", "Si 1.932 3.329 8.082", "Si 3.857 4.440 8.841", "Si 3.797 4.421 11.197", "Si -1.984 5.531 11.986", "Si -2.033 5.517 14.345", "Si -0.116 6.626 15.133", "Si -0.165 6.612 17.492", "Si 0.008 6.662 8.082", "Si 5.782 1.106 8.841", "Si 5.722 1.088 11.197", "Si -0.060 2.197 11.987", "Si -0.108 2.183 14.345", "Si 1.810 3.292 15.134", "Si 1.760 3.278 17.493", "H -1.917 3.329 6.586", "H -3.842 6.662 6.587", "H 1.932 3.328 6.587", "H 0.008 6.662 6.587", "Si 1.753 1.054 18.283", "Si 1.704 1.040 20.643", "Si 3.623 2.150 21.428", "Si 3.574 2.136 23.787", "Si -2.210 3.244 24.586", "Si -2.261 3.228 26.949", "Si -0.337 4.343 27.721", "Si -0.385 4.329 30.078", "Si 1.521 5.426 30.920", "Si -0.172 4.388 18.280", "Si -0.222 4.374 20.639", "Si 1.697 5.483 21.426", "Si 1.648 5.469 23.783", "Si -4.136 6.579 24.574", "Si -4.188 6.564 26.932", "Si 1.584 1.002 27.712", "Si 1.535 0.984 30.067", "Si 3.443 2.104 30.859", "Si 5.602 1.054 18.280", "Si 5.553 1.040 20.638", "Si -0.230 2.150 21.429", "Si -0.280 2.136 23.788", "Si 1.640 3.244 24.572", "Si 1.590 3.228 26.929", "Si 3.501 4.342 27.724", "Si 3.445 4.328 30.083", "Si -2.325 5.425 30.856", "Si 3.678 4.388 18.280", "Si 3.629 4.374 20.639", "Si -2.153 5.483 21.432", "Si -2.202 5.468 23.792", "Si -0.282 6.580 24.573", "Si -0.331 6.565 26.930", "Si 5.433 1.000 27.738", "Si 5.382 0.980 30.103", "Si -0.388 2.104 30.851", "Si 1.461 5.413 33.300", "Si 3.411 6.545 33.986", "Si -0.436 0.065 36.317", "Si 1.390 1.470 36.991", "Si 3.372 2.095 33.210", "Si -2.375 3.161 33.978", "Si 5.228 3.115 36.332", "Si -1.154 4.748 37.418", "Si -2.382 5.396 33.210", "Si -0.499 6.549 34.003", "Si 3.222 0.091 36.336", "Si 5.249 0.891 37.255", "Si -0.421 2.093 33.201", "Si 1.467 3.189 34.130", "C 1.383 2.983 35.941", "Si 3.759 4.659 37.364", "W 5.073 4.636 39.640", "Si 6.364 2.375 39.577", "Si 7.619 0.195 39.610", "W -0.723 5.717 41.925", "Si 0.564 3.489 41.870", "Si 1.847 1.273 41.860", "W 5.041 0.159 44.196", "Si 2.477 4.598 44.169", "Si 3.751 2.389 44.160", "W 5.070 0.198 39.734", "Si 2.497 4.649 39.522", "Si 3.794 2.390 39.588", "W 6.989 1.282 41.929", "Si 4.417 5.717 41.856", "Si 5.689 3.500 41.861", "W 1.193 2.383 44.197", "Si 2.477 0.153 44.162", "Si -0.096 4.608 44.163", "W 1.215 2.365 39.597", "Si 2.537 0.182 39.567", "Si -0.046 4.652 39.590", "W 3.118 3.497 41.909", "Si 4.411 1.283 41.878", "Si 1.849 5.720 41.897", "W 5.038 4.602 44.196", "Si 6.327 2.378 44.167", "Si 7.606 0.163 44.165", "Si 1.227 3.889 37.487", "W 6.950 1.265 46.472", "Si 4.387 5.704 46.452", "Si 5.663 3.493 46.452", "W 1.161 2.371 48.746", "Si 2.447 0.143 48.739", "Si -0.126 4.598 48.739", "W 3.069 3.476 51.021", "Si 4.356 1.247 51.021", "Si 1.782 5.705 51.021", "W 4.994 4.587 53.304", "Si 6.281 2.358 53.304", "Si 7.556 0.148 53.304", "W 3.101 3.487 46.474", "Si 4.387 1.260 46.453", "Si 1.814 5.715 46.453", "W 5.010 4.593 48.747", "Si 6.296 2.365 48.739", "Si 7.574 0.153 48.739", "W -0.780 5.698 51.021", "Si 0.507 3.469 51.021", "Si 1.782 1.260 51.021", "W 4.994 0.142 53.304", "Si 2.431 4.580 53.304", "Si 3.707 2.371 53.304", "W -0.749 5.710 46.471", "Si 0.538 3.482 46.452", "Si 1.814 1.270 46.452", "W 5.010 0.148 48.746", "Si 2.447 4.588 48.739", "Si 3.724 2.375 48.740", "W 6.919 1.253 51.021", "Si 4.356 5.692 51.021", "Si 5.632 3.482 51.021", "W 1.144 2.364 53.304", "Si 2.431 0.135 53.304", "Si -0.143 4.593 53.304"]}, "notes_on_the_results": {"warnings": ["In r²SCAN the fit leaves WSi₂ under a mean pressure of 7.7 GPa, which can move a misfitting dopant's energy there by tenths of an eV from a relaxed film's.", "At the interface, the lowest site has broken bonds only at the higher density.", "In r²SCAN the segregation energy from Si changes by +0.37 eV at the lower density, so the main value isn't a lone dopant's."]}, "run_times": ["r²SCAN relaxation in our DFT code, 35 runs (148 to 149 atoms): 139 to 446 s each on 16 vCPUs (AMD EPYC).", "search of the dopant's sites with the learned potential PET-MAD (148 atoms): 532 s on 16 vCPUs (Intel Xeon).", "r²SCAN single point in our DFT code, 26 runs (2 to 148 atoms): 3 to 440 s each on 16 vCPUs (AMD EPYC).", "HSE06 single point in our DFT code, 12 runs (148 atoms): 191 to 453 s each on 32 vCPUs (AMD EPYC).", "r²SCAN relaxation in our DFT code, 5 runs (592 atoms): 889 to 1,907 s each on 60 vCPUs (AMD EPYC, Intel Xeon).", "r²SCAN single point in our DFT code, 5 runs (592 atoms): 526 to 1,450 s each on 60 vCPUs (AMD EPYC, Intel Xeon).", "r²SCAN band edges of a bulk crystal in our DFT code, 2 runs (2 atoms): 5 s each on 16 vCPUs (AMD EPYC).", "HSE06 band edges of a bulk crystal in our DFT code (2 atoms): 7 s on 16 vCPUs (AMD EPYC)."]}